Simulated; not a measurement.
{"formula": "In2SbAs", "space_group": "P-4m2", "property": "dilute substitutional solute", "of": {"solute": "S"}, "method": {"name": "r²SCAN+rVV10 supercell, relaxed in a fixed cell and corrected for its strain", "program": "dft", "known_error": "In pure non-magnetic metals, plain r²SCAN missed 22 measured heats of solution by 0.13 eV on average and up to 0.5, 32 changes of volume by 0.6 Å³ and up to 3.8, with transition metals' the worst, and 18 bindings with a vacancy by 0.07 eV and up to 0.2, and all three heats at saturation were 0.3 to 0.7 eV too high; no compound was checked."}, "notes": ["One atom of S took the place of one of Sb or As or In in a supercell of 48 atoms that repeats every 11.8 Å, and the atoms were relaxed in the fixed cell. Each of three unlike sites was calculated.", "No site between the atoms was calculated. Each relaxation kept its starting symmetry, so a lower form with less would have been missed. Zero-point motion and the entropy of vibrations are left out.", "The values leave out spin–orbit coupling."], "caution": "Some of these results are doubtful; see the notes after them.", "values": {"heat_of_solution_from_its_element_eV": null, "heat_of_solution_at_saturation_eV": null, "change_of_volume_Å3_per_solute_atom": null}, "structure": {"cell": {"a": 4.456, "c": 6.309}, "sites": [["In", "2g", 0, 0.5, 0.2669], ["Sb", "1a", 0, 0, 0], ["As", "1c", 0.5, 0.5, 0.5]], "relaxed_in": "r²SCAN+rVV10", "starting_structure": "an ordered model of a disordered alloy, made by putting other elements into a structure from the Materials Project or the Crystallography Open Database and relaxing it with the learned potential PET-OMat"}, "ground_state": {"method": "r²SCAN+rVV10", "program": "dft", "energy_above_hull_meV_per_atom": 23, "magnetic_order": "none"}, "notes_on_the_results": {"notes": ["With the S on Sb, a check fails. The electrons or holes that it frees crowd the bands of so small a supercell, which can make its energy far too high. With the S on As, a check fails. The electrons or holes that it frees crowd the bands of so small a supercell, which can make its energy far too high. So the numbers below are only as calculated, and none counts as a value.", "Its heat of solution on Sb is −0.73 eV, counted from orthorhombic S₈ (space group Fddd), so dissolving it gives off heat. That is for the growth of the host that favours the solute most, with a chemical potential, counted from the element at 0 K, of −0.40 eV for Sb, in equilibrium with elemental In and solid InAs from the Materials Project. It would be −0.67 eV on As and 1.91 eV on In, in the growth that favours each. So those differences aren't site preferences. In a growth in which the host is poorest in Sb, the S prefers the site of Sb to that of As by 0.06 eV. In a growth in which the host is poorest in As, the S prefers the site of Sb to that of As by 0.06 eV. In a growth in which the host is poorest in In, the S prefers the site of Sb to that of As by 0.06 eV. At saturation the heat on Sb is 0.68 eV, with chemical potentials, counted from the elements at 0 K, of −1.41 eV for S and −0.40 eV for Sb, in equilibrium with solid InAs from the Materials Project and solid InS from the Materials Project. The higher that is, the less dissolves. The host lies 23 meV per atom above its competing phases, which set the chemical potentials. Its own atoms' are on average that much higher, and one element's may be several times that, which would shift the heats.", "Relaxing moves the nearest atoms: 4 In by 0.11 Å inwards on average. By the cell's stress and the host's bulk modulus, each atom of S would shrink the crystal by 9.0 Å³, or 29% of a mean atom's volume. No moment was put on the solute.", "Only the neutral solute was calculated. The host's bands only touch or overlap slightly, so the real crystal may have a gap, and a charged solute may then cost less.", "The remaining notes are on the crystal's structure and ground state.", "Another structure of this formula, one from Alexandria in space group I-42d, lies 13 meV per atom below the crystal.", "The ground state's bands, in r²SCAN+rVV10, touch or overlap only slightly, and that functional can close a real gap."]}, "run_times": {"this_property": ["Choice of a supercell: 4 s on 16 vCPUs (Intel Xeon).", "r²SCAN+rVV10 single point, 6 runs: from 15 s (4 atoms, 1,344 k-points) to 5.2 min (48 atoms, 112 k-points) on 16 vCPUs (AMD EPYC), summing to 16 min.", "r²SCAN+rVV10 relaxation in a fixed cell, 6 runs (48 atoms, 12 k-points): from 47 s (4 steps) to 2.2 min (12 steps) on 16 vCPUs (AMD EPYC), summing to 7.2 min.", "Together these used 6.1 vCPU-hours.", "Its runs, timed or not, include those on the perfect crystal, but not any shared ones behind its elements' energies and its competing phases."]}}